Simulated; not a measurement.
{"series": "A metal's adatom takes a ligand from the terrace and desorbs (the element that it takes: F; the atoms of that element that it already has: 2; its other ligands, which are O atoms: 1; the atoms of that element on the cell's terrace: 1)", "what_changes": "the metal and its face", "about": "These values are gathered from the members' own records, and the series may have further members that aren't given here. A pair of members is compared in the methods that have both. The methods disagree on it if two put it in opposite orders, each by more than any stated margin, and it's otherwise too close to tell if one is within that margin. Signs are counted likewise. A percentage is null where the mean size is within the margin. Agreement between methods doesn't show that they're right.", "quantities": [{"quantity": "the barrier to the ligand's uptake, from the lowest earlier minimum, in eV", "methods_and_checks": ["Plane-wave PAW DFT on slabs in the DFT code, with no zero-point terms. A learned potential proposed the structures, r²SCAN+rVV10 converged them, and any other method is a single point on those. This sort of step hasn't been checked against measurements. In a related check of 14 measured bonds of H, O, Cl and I atoms to metals, r²SCAN+rVV10 overbound by a mean 12% (28% in the four with a halogen), where RPBE erred by 5%. RPBE has no dispersion term, so can put a state that dispersion binds, as it does a large adsorbed molecule, far too high. The methods' agreement is therefore also counted without it. Each member's path starts from just one arrangement. So a difference of several tenths of an eV, or as much as a barrier itself, may only reflect the side from which the ligand comes, or a missed path."], "members": [{"member": "Mo on Mo(110)", "note": "Its own record lists a doubt. It counts from a form of the surface 0.18 eV below the prepared one. The barrier counts from before a move of 2.6 Å to the path's start, whose own saddle wasn't located. Its path ends 0.24 eV above the lowest adsorbed product found. ", "r²SCAN+rVV10": 0.71, "rev-vdW-DF2": 0.68, "RPBE": 0.71}, {"member": "Nb on Nb(110)", "note": "Its own record lists a doubt. Its saddle is very loose, or another motion's. The barrier counts from before a move of 3.3 Å to the path's start, whose own saddle wasn't located. Its path ends 0.20 eV above the lowest adsorbed product found. ", "r²SCAN+rVV10": 0.66, "rev-vdW-DF2": 0.6, "RPBE": 0.55}, {"member": "Ru on Ru(0001)", "note": "Its own record lists a doubt. Its path ends 0.38 eV above the lowest adsorbed product found. ", "r²SCAN+rVV10": 0.61, "rev-vdW-DF2": 0.57, "RPBE": 0.57}, {"member": "Ta on Ta(110)", "note": "Its own record lists a doubt. One of its adsorbed product's ligands still sits in a hollow of the terrace. The barrier counts from before a move of 5.0 Å to the path's start, whose own saddle wasn't located. Its path ends 0.28 eV above the lowest adsorbed product found. ", "r²SCAN+rVV10": 0.77, "rev-vdW-DF2": 0.73, "RPBE": 0.81}, {"member": "W on W(110)", "note": "Its own record lists a doubt.", "r²SCAN+rVV10": 0.7, "rev-vdW-DF2": 0.65, "RPBE": 0.53}], "agreement": {"margin": 0.03, "all methods but RPBE": {"on_each_member's_sign": {"agree": 5, "disagree": 0}, "on_each_pair's_order": {"agree": 8, "disagree": 0, "too_close_to_tell": 2}}, "all methods": {"on_each_member's_sign": {"agree": 5, "disagree": 0}, "on_each_pair's_order": {"agree": 6, "disagree": 1, "too_close_to_tell": 3}}, "rev-vdW-DF2 against r²SCAN+rVV10": {"on_each_member's_sign": {"agree": 5, "disagree": 0}, "on_each_pair's_order": {"agree": 8, "disagree": 0, "too_close_to_tell": 2}, "mean_difference": -0.044, "mean_absolute_difference_as_percent_of_the_mean_size": 6.4, "mean_absolute_difference_in_changes_between_members_as_percent_of_their_mean_size": 18.9}, "RPBE against r²SCAN+rVV10": {"on_each_member's_sign": {"agree": 5, "disagree": 0}, "on_each_pair's_order": {"agree": 6, "disagree": 1, "too_close_to_tell": 3}, "mean_difference": -0.056, "mean_absolute_difference_as_percent_of_the_mean_size": 10.4, "mean_absolute_difference_in_changes_between_members_as_percent_of_their_mean_size": 143.2}}}, {"quantity": "the reaction energy of the ligand's uptake, to the lowest adsorbed product found, in eV", "methods_and_checks": ["Plane-wave PAW DFT on slabs in the DFT code, with no zero-point terms. A learned potential proposed the structures, r²SCAN+rVV10 converged them, and any other method is a single point on those. This sort of step hasn't been checked against measurements. In a related check of 14 measured bonds of H, O, Cl and I atoms to metals, r²SCAN+rVV10 overbound by a mean 12% (28% in the four with a halogen), where RPBE erred by 5%. RPBE has no dispersion term, so can put a state that dispersion binds, as it does a large adsorbed molecule, far too high. The methods' agreement is therefore also counted without it."], "members": [{"member": "Mo on Mo(110)", "note": "Its own record lists a doubt. It counts from a form of the surface 0.18 eV below the prepared one.", "r²SCAN+rVV10": 0.34, "rev-vdW-DF2": 0.24, "RPBE": 0.06}, {"member": "Nb on Nb(110)", "note": "Its own record lists a doubt.", "r²SCAN+rVV10": 0.33, "rev-vdW-DF2": 0.29, "RPBE": 0.23}, {"member": "Ru on Ru(0001)", "note": "Its own record lists a doubt.", "r²SCAN+rVV10": 0.16, "rev-vdW-DF2": 0.25, "RPBE": 0.14}, {"member": "Ta on Ta(110)", "note": "Its own record lists a doubt. One of its adsorbed product's ligands still sits in a hollow of the terrace.", "r²SCAN+rVV10": 0.28, "rev-vdW-DF2": 0.15, "RPBE": 0.2}, {"member": "W on W(110)", "note": "Its own record lists a doubt.", "r²SCAN+rVV10": -0.11, "rev-vdW-DF2": -0.12, "RPBE": -0.14}], "agreement": {"margin": 0.03, "all methods but RPBE": {"on_each_member's_sign": {"agree": 5, "disagree": 0}, "on_each_pair's_order": {"agree": 7, "disagree": 1, "too_close_to_tell": 2}}, "all methods": {"on_each_member's_sign": {"agree": 5, "disagree": 0}, "on_each_pair's_order": {"agree": 5, "disagree": 3, "too_close_to_tell": 2}}, "rev-vdW-DF2 against r²SCAN+rVV10": {"on_each_member's_sign": {"agree": 5, "disagree": 0}, "on_each_pair's_order": {"agree": 7, "disagree": 1, "too_close_to_tell": 2}, "mean_difference": -0.038, "mean_absolute_difference_as_percent_of_the_mean_size": 30.3, "mean_absolute_difference_in_changes_between_members_as_percent_of_their_mean_size": 49.5}, "RPBE against r²SCAN+rVV10": {"on_each_member's_sign": {"agree": 5, "disagree": 0}, "on_each_pair's_order": {"agree": 6, "disagree": 2, "too_close_to_tell": 2}, "mean_difference": -0.102, "mean_absolute_difference_as_percent_of_the_mean_size": 41.8, "mean_absolute_difference_in_changes_between_members_as_percent_of_their_mean_size": 55.1}}}, {"quantity": "the desorption energy of the lowest adsorbed product found, in eV", "methods_and_checks": ["Plane-wave PAW DFT on slabs in the DFT code, with no zero-point terms. A learned potential proposed the structures, r²SCAN+rVV10 converged them, and any other method is a single point on those. This sort of step hasn't been checked against measurements. In a related check of 14 measured bonds of H, O, Cl and I atoms to metals, r²SCAN+rVV10 overbound by a mean 12% (28% in the four with a halogen), where RPBE erred by 5%. RPBE has no dispersion term, so can put a state that dispersion binds, as it does a large adsorbed molecule, far too high. The methods' agreement is therefore also counted without it."], "members": [{"member": "Mo on Mo(110)", "note": "Its own record lists a doubt.", "r²SCAN+rVV10": 4.55, "rev-vdW-DF2": 4.23, "RPBE": 2.87}, {"member": "Nb on Nb(110)", "note": "Its own record lists a doubt.", "r²SCAN+rVV10": 3.65, "rev-vdW-DF2": 3.02, "RPBE": 1.65}, {"member": "Ru on Ru(0001)", "note": "Its own record lists a doubt.", "r²SCAN+rVV10": 5.07, "rev-vdW-DF2": 4.49, "RPBE": 3.04}, {"member": "Ta on Ta(110)", "note": "Its own record lists a doubt. One of its adsorbed product's ligands still sits in a hollow of the terrace.", "r²SCAN+rVV10": 3.86, "rev-vdW-DF2": 3.21, "RPBE": 1.93}, {"member": "W on W(110)", "note": "Its own record lists a doubt.", "r²SCAN+rVV10": 5.01, "rev-vdW-DF2": 4.55, "RPBE": 3.22}], "agreement": {"margin": 0.03, "all methods but RPBE": {"on_each_member's_sign": {"agree": 5, "disagree": 0}, "on_each_pair's_order": {"agree": 9, "disagree": 1}}, "all methods": {"on_each_member's_sign": {"agree": 5, "disagree": 0}, "on_each_pair's_order": {"agree": 9, "disagree": 1}}, "rev-vdW-DF2 against r²SCAN+rVV10": {"on_each_member's_sign": {"agree": 5, "disagree": 0}, "on_each_pair's_order": {"agree": 9, "disagree": 1}, "mean_difference": -0.528, "mean_absolute_difference_as_percent_of_the_mean_size": 11.9, "mean_absolute_difference_in_changes_between_members_as_percent_of_their_mean_size": 20.8}, "RPBE against r²SCAN+rVV10": {"on_each_member's_sign": {"agree": 5, "disagree": 0}, "on_each_pair's_order": {"agree": 9, "disagree": 1}, "mean_difference": -1.89, "mean_absolute_difference_as_percent_of_the_mean_size": 42.6, "mean_absolute_difference_in_changes_between_members_as_percent_of_their_mean_size": 22.8}}}, {"quantity": "the reaction energy, to the product in the gas, in eV", "methods_and_checks": ["Plane-wave PAW DFT on slabs in the DFT code, with no zero-point terms. A learned potential proposed the structures, r²SCAN+rVV10 converged them, and any other method is a single point on those. This sort of step hasn't been checked against measurements. In a related check of 14 measured bonds of H, O, Cl and I atoms to metals, r²SCAN+rVV10 overbound by a mean 12% (28% in the four with a halogen), where RPBE erred by 5%. RPBE has no dispersion term, so can put a state that dispersion binds, as it does a large adsorbed molecule, far too high. The methods' agreement is therefore also counted without it."], "members": [{"member": "Mo on Mo(110)", "note": "Its own record lists a doubt. It counts from a form of the surface 0.18 eV below the prepared one.", "r²SCAN+rVV10": 4.9, "rev-vdW-DF2": 4.47, "RPBE": 2.93}, {"member": "Nb on Nb(110)", "note": "Its own record lists a doubt.", "r²SCAN+rVV10": 3.98, "rev-vdW-DF2": 3.3, "RPBE": 1.88}, {"member": "Ru on Ru(0001)", "note": "Its own record lists a doubt.", "r²SCAN+rVV10": 5.23, "rev-vdW-DF2": 4.74, "RPBE": 3.17}, {"member": "Ta on Ta(110)", "note": "Its own record lists a doubt. One of its adsorbed product's ligands still sits in a hollow of the terrace.", "r²SCAN+rVV10": 4.15, "rev-vdW-DF2": 3.36, "RPBE": 2.13}, {"member": "W on W(110)", "note": "Its own record lists a doubt.", "r²SCAN+rVV10": 4.9, "rev-vdW-DF2": 4.43, "RPBE": 3.08}], "agreement": {"margin": 0.03, "all methods but RPBE": {"on_each_member's_sign": {"agree": 5, "disagree": 0}, "on_each_pair's_order": {"agree": 9, "disagree": 0, "too_close_to_tell": 1}}, "all methods": {"on_each_member's_sign": {"agree": 5, "disagree": 0}, "on_each_pair's_order": {"agree": 9, "disagree": 1}}, "rev-vdW-DF2 against r²SCAN+rVV10": {"on_each_member's_sign": {"agree": 5, "disagree": 0}, "on_each_pair's_order": {"agree": 9, "disagree": 0, "too_close_to_tell": 1}, "mean_difference": -0.572, "mean_absolute_difference_as_percent_of_the_mean_size": 12.3, "mean_absolute_difference_in_changes_between_members_as_percent_of_their_mean_size": 28.6}, "RPBE against r²SCAN+rVV10": {"on_each_member's_sign": {"agree": 5, "disagree": 0}, "on_each_pair's_order": {"agree": 9, "disagree": 0, "too_close_to_tell": 1}, "mean_difference": -1.99, "mean_absolute_difference_as_percent_of_the_mean_size": 43.0, "mean_absolute_difference_in_changes_between_members_as_percent_of_their_mean_size": 20.0}}}]}